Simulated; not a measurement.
{"formula": "Li2NpSn3Se6", "space_group": "C2/m", "property": "effective masses", "method": {"name": "r²SCAN+rVV10 without spin–orbit coupling or phonons, as the bare bands' conductivity masses, averaged over each edge's carriers at 300 K", "program": "The DFT code and BoltzTraP2 26.3.1", "known_error": "We have no test on magnets or on bands as narrow as its electrons', whose masses depend strongly on the functional, and whose real carriers often hop as small polarons."}, "notes": ["A carrier's mass is the harmonic mean over directions.", "The distance to the next band is the least at one k-point, among the states within 0.1 eV of the edge.", "The masses are averaged over magnetic domains.", "The moments are held in their order, which a real crystal may have lost at 300 K. Another order, even of nearly the same energy, can halve or double a heavy mass.", "In reality an actinide's 5f bands are much changed by spin–orbit coupling and by correlation, which are left out, so the figures for any edge that is made of them are only a rough guide.", "The remaining notes are on the crystal's structure and ground state.", "A partly filled 5f shell has several states in r²SCAN, and a calculation can end in one that is up to 0.1 eV per atom above the lowest, with another gap and another ranking of the magnetic orders.", "The ground state's moments on neptunium are the spins alone, without the orbital moments that spin–orbit coupling brings. The real moments on neptunium, and their order, may be quite different, or they may vanish.", "r²SCAN puts the filled 5f levels of neptunium too high and the empty ones too low, so the real gap may be much wider than r²SCAN's.", "r²SCAN+rVV10 can choose the wrong magnetic order, or give one to a crystal that really has none."], "caution": "Some of these results are doubtful; see the notes after them.", "structure": {"cell": {"a": 7.074, "b": 12.261, "c": 7.305, "beta": 107.96}, "sites": [["Li", "4g", 0, 0.3232, 0], ["Np", "2a", 0, 0, 0], ["Sn", "2d", 0, 0.5, 0.5], ["Sn", "4h", 0, 0.1648, 0.5], ["Se", "4i", 0.2411, 0, 0.7512], ["Se", "8j", 0.2428, 0.1619, 0.2278]], "relaxed_in": "r²SCAN+rVV10", "starting_structure": "a calculated one from the Alexandria database"}, "values": {"electron_mass_mₑ": 4.0, "electron_masses_by_direction_mₑ": {"along b": 3.1, "at 11° from the normal to the ab plane": 3.2, "at 11° from a": 9.0}, "electron_density_of_states_mass_mₑ": 6.6, "effective_density_of_conduction_states_at_300_K_per_cm3": 4.3e+20, "distance_to_the_next_conduction_band_of_its_spin_eV": 0.0, "hole_mass_mₑ": 0.63, "hole_masses_by_direction_mₑ": {"at 2° from the normal to the ab plane": 0.42, "at 2° from a": 0.66, "along b": 1.2}, "hole_density_of_states_mass_mₑ": 0.92, "effective_density_of_valence_states_at_300_K_per_cm3": 2.2e+19, "distance_to_the_next_valence_band_of_its_spin_eV": 0.13}, "ground_state": {"method": "r²SCAN+rVV10", "program": "dft", "energy_above_hull_meV_per_atom": 48, "magnetic_order": "antiferromagnetic"}, "notes_on_the_results": {"notes": ["The gap of these bands, 0.61 eV, is well under HSE06's, 1.04, so their edges may be other states than the real ones, or have other shapes.", "The magnetic cell is twice as large as the crystal's primitive cell. That folds the bands, so the next band can be the same one, brought from another wavevector.", "The remaining notes are on the crystal's structure and ground state.", "The ground state's band edges weren't searched for again with spin–orbit coupling, so its gap with that may be too wide."]}, "run_times": {"this_property": ["r²SCAN+rVV10 single point with band energies, 7 runs (24 atoms, 72 k-points, spin-polarised): from 6.3 min (bands at 1 k-point) to 32 min (bands at 271 k-points) on 16 vCPUs, summing to 2.7 h.", "BoltzTraP2, band interpolation and Boltzmann transport (24 atoms, 14 bands, 588 irreducible k-points): 28 s on 4 vCPUs (Intel Xeon).", "Together these used 43 vCPU-hours."]}}